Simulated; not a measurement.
{"formula": "Mg2SeBr2", "space_group": "R-3m", "property": "band gap", "method": {"name": "HSE06, without phonons or spin–orbit coupling, but for the values that name the coupling", "program": "dft", "known_error": "In our tests on crystals other than halides to which it gave 4 to 6 eV, HSE06 missed 14 measured band gaps by 0.4 eV on average, nearly always too narrow, and 28 edges of absorption by as much, either way."}, "notes": ["The change that spin–orbit coupling makes to the gap is from HSE06 made self-consistent with it.", "Coordinates of k are in the reciprocal axes of the conventional cell."], "structure": {"cell": {"a": 3.842, "c": 28.182}, "sites": [["Mg", "6c", 0, 0, 0.3895], ["Se", "3a", 0, 0, 0], ["Br", "6c", 0, 0, 0.2243]], "relaxed_in": "r²SCAN+rVV10", "starting_structure": "a calculated one from the Alexandria database"}, "values": {"band_gap_eV": 4.02, "gap_type": "indirect", "valence_top_at": "Γ", "conduction_bottom_at": "zone-boundary point k = (0.5, 0, 0.5)", "least_direct_gap_eV": 4.25, "least_direct_gap_at": "Γ", "band_gap_with_spin_orbit_eV": 3.87, "least_direct_gap_with_spin_orbit_eV": 4.1}, "ground_state": {"method": "r²SCAN+rVV10", "program": "dft", "energy_above_hull_meV_per_atom": 2, "band_gap_eV": 3.73, "magnetic_order": "none"}, "run_times": {"this_property": ["HSE06 single point with band energies (5 atoms, 49 k-points, bands at 3 k-points): 8 s on 16 vCPUs (AMD EPYC).", "r²SCAN+SOC single point with band energies (5 atoms, 64 k-points, with a search for the band edges over many further k-points): 5 s on 16 vCPUs (AMD EPYC).", "HSE06+SOC single point with band energies (5 atoms, 49 k-points, bands at 1 k-point): 25 s on 16 vCPUs (AMD EPYC).", "r²SCAN single point, 2 runs (5 atoms): 5 s (100 k-points) and 6 s (432 k-points) on 4 vCPUs (AMD EPYC).", "r²SCAN single point with band energies, 2 runs (5 atoms, 100 k-points): 5 s (bands at 21 k-points) and 6 s (bands at 61 k-points) on 4 vCPUs (AMD EPYC).", "Together these used 12 vCPU-minutes."]}}